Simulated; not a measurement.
{"series": "The ions of NbX4, in the gas", "what_changes": "the ligand X", "about": "These values are gathered from the members' own records, and the series may have further members that aren't given here. A pair of members is compared in the methods that have both. The methods disagree on it if two put it in opposite orders, each by more than any stated margin, and it's otherwise too close to tell if one is within that margin. Signs are counted likewise. A percentage is null where the mean size is within the margin. Agreement between methods doesn't show that they're right.", "quantities": [{"quantity": "the vertical ionisation energy, in eV", "methods_and_checks": ["Single points in PySCF, in a triple-zeta basis with diffuse functions (quadruple zeta for CCSD(T)), on ωB97X-D3(BJ) structures, with a shared spin–orbit shift and, unless the value is vertical, zero-point energy. A member may never have been made. The check that follows covers only the members that are marked as within it. On 24 measured vertical ionisation energies of transition metals' compounds (d⁰ and d¹⁰ halides and oxides, metallocenes and two carbonyls), ωB97M-V is off by a mean of 0.22 eV (2.3%), which passes the limit of 5% that was set beforehand, as do its trends."], "members": [{"member": "NbH4 (X = H)", "ωB97M-V": 8.4, "PBE0-D3(BJ)": 8.39, "r²SCAN-D4": 8.37, "B2GP-PLYP-D3(BJ)": 8.34, "CCSD(T)": 8.3}, {"member": "NbMe4 (X = Me)", "ωB97M-V": 6.51, "PBE0-D3(BJ)": 6.42, "r²SCAN-D4": 6.26, "B2GP-PLYP-D3(BJ)": 6.37, "CCSD(T)": 6.47}, {"member": "NbF4 (X = F)", "ωB97M-V": 9.08, "PBE0-D3(BJ)": 9.04, "r²SCAN-D4": 8.71, "B2GP-PLYP-D3(BJ)": 8.92, "CCSD(T)": 8.98}, {"member": "NbCl4 (X = Cl)", "ωB97M-V": 8.18, "PBE0-D3(BJ)": 8.03, "r²SCAN-D4": 7.75, "B2GP-PLYP-D3(BJ)": 7.8, "CCSD(T)": 7.93}, {"member": "NbBr4 (X = Br)", "note": "ωB97M-V is 0.36 eV from CCSD(T) for this value, so the main value is unsure.", "ωB97M-V": 7.86, "PBE0-D3(BJ)": 7.62, "r²SCAN-D4": 7.37, "B2GP-PLYP-D3(BJ)": 7.31, "CCSD(T)": 7.51}, {"member": "NbI4 (X = I)", "note": "ωB97M-V is 0.49 eV from CCSD(T) for this value, so the main value is unsure.", "ωB97M-V": 7.41, "PBE0-D3(BJ)": 7.1, "r²SCAN-D4": 6.89, "B2GP-PLYP-D3(BJ)": 6.66, "CCSD(T)": 6.92}, {"member": "Nb(NH2)4 (X = NH2, amido)", "ωB97M-V": 6.36, "PBE0-D3(BJ)": 6.3, "r²SCAN-D4": 6.1, "B2GP-PLYP-D3(BJ)": 6.19, "CCSD(T)": 6.28}, {"member": "Nb(NMe2)4 (X = NMe2, dimethylamido)", "ωB97M-V": 5.73, "PBE0-D3(BJ)": 5.61, "r²SCAN-D4": 5.43, "B2GP-PLYP-D3(BJ)": 5.39}, {"member": "Nb(OH)4 (X = OH, hydroxo)", "ωB97M-V": 7.03, "PBE0-D3(BJ)": 6.95, "r²SCAN-D4": 6.69, "B2GP-PLYP-D3(BJ)": 6.8, "CCSD(T)": 6.89}, {"member": "Nb(OEt)4 (X = OEt, ethoxo)", "ωB97M-V": 6.1, "PBE0-D3(BJ)": 5.96, "r²SCAN-D4": 5.73, "B2GP-PLYP-D3(BJ)": 5.73}, {"member": "Nb(SH)4 (X = SH, sulfanyl)", "ωB97M-V": 7.9, "PBE0-D3(BJ)": 7.79, "r²SCAN-D4": 7.61, "B2GP-PLYP-D3(BJ)": 7.57, "CCSD(T)": 7.71}], "agreement": {"margin": 0.05, "all methods": {"on_each_member's_sign": {"agree": 11, "disagree": 0}, "on_each_pair's_order": {"agree": 53, "disagree": 1, "too_close_to_tell": 1}}, "PBE0-D3(BJ) against ωB97M-V": {"on_each_member's_sign": {"agree": 11, "disagree": 0}, "on_each_pair's_order": {"agree": 54, "disagree": 0, "too_close_to_tell": 1}, "mean_difference": -0.123, "mean_absolute_difference_as_percent_of_the_mean_size": 1.7, "mean_absolute_difference_in_changes_between_members_as_percent_of_their_mean_size": 7.8}, "r²SCAN-D4 against ωB97M-V": {"on_each_member's_sign": {"agree": 11, "disagree": 0}, "on_each_pair's_order": {"agree": 54, "disagree": 0, "too_close_to_tell": 1}, "mean_difference": -0.332, "mean_absolute_difference_as_percent_of_the_mean_size": 4.5, "mean_absolute_difference_in_changes_between_members_as_percent_of_their_mean_size": 11.9}, "B2GP-PLYP-D3(BJ) against ωB97M-V": {"on_each_member's_sign": {"agree": 11, "disagree": 0}, "on_each_pair's_order": {"agree": 53, "disagree": 1, "too_close_to_tell": 1}, "mean_difference": -0.316, "mean_absolute_difference_as_percent_of_the_mean_size": 4.3, "mean_absolute_difference_in_changes_between_members_as_percent_of_their_mean_size": 17.9}, "CCSD(T) against ωB97M-V": {"on_each_member's_sign": {"agree": 9, "disagree": 0}, "on_each_pair's_order": {"agree": 34, "disagree": 0, "too_close_to_tell": 2}, "mean_difference": -0.193, "mean_absolute_difference_as_percent_of_the_mean_size": 2.5, "mean_absolute_difference_in_changes_between_members_as_percent_of_their_mean_size": 15.5}}}, {"quantity": "the adiabatic ionisation energy, in eV", "methods_and_checks": ["Single points in PySCF, in a triple-zeta basis with diffuse functions (quadruple zeta for CCSD(T)), on ωB97X-D3(BJ) structures, with a shared spin–orbit shift and, unless the value is vertical, zero-point energy. A member may never have been made. Each ion has the lowest form that any start reached. Other isomers weren't searched for, and may lie lower. The check that follows covers only the members that are marked as within it. On 23 measured adiabatic ionisation energies of transition metals' compounds (small oxides, carbonyls, Cp compounds and three monofluorides), ωB97M-V is off by a mean of 0.22 eV (2.9%), which passes the limit of 5% that was set beforehand, as do its trends."], "members": [{"member": "NbH4 (X = H)", "note": "NbH4⁺ has 2 new H–H contacts at a bonding distance (0.89 Å). So this value isn't comparable with an intact ion's.", "ωB97M-V": 7.71, "PBE0-D3(BJ)": 7.61, "r²SCAN-D4": 7.77, "B2GP-PLYP-D3(BJ)": 7.67, "CCSD(T)": 7.77}, {"member": "NbMe4 (X = Me)", "ωB97M-V": 6.22, "PBE0-D3(BJ)": 6.1, "r²SCAN-D4": 5.99, "B2GP-PLYP-D3(BJ)": 6.09, "CCSD(T)": 6.2}, {"member": "NbF4 (X = F)", "ωB97M-V": 8.25, "PBE0-D3(BJ)": 8.19, "r²SCAN-D4": 8.0, "B2GP-PLYP-D3(BJ)": 8.16, "CCSD(T)": 8.2}, {"member": "NbCl4 (X = Cl)", "ωB97M-V": 7.92, "PBE0-D3(BJ)": 7.77, "r²SCAN-D4": 7.59, "B2GP-PLYP-D3(BJ)": 7.62, "CCSD(T)": 7.74}, {"member": "NbBr4 (X = Br)", "ωB97M-V": 7.68, "PBE0-D3(BJ)": 7.47, "r²SCAN-D4": 7.29, "B2GP-PLYP-D3(BJ)": 7.23, "CCSD(T)": 7.43}, {"member": "NbI4 (X = I)", "note": "ωB97M-V is 0.37 eV from CCSD(T) for this value, so the main value is unsure.", "ωB97M-V": 7.41, "PBE0-D3(BJ)": 7.14, "r²SCAN-D4": 7.0, "B2GP-PLYP-D3(BJ)": 6.75, "CCSD(T)": 7.04}, {"member": "Nb(NH2)4 (X = NH2, amido)", "ωB97M-V": 5.71, "PBE0-D3(BJ)": 5.61, "r²SCAN-D4": 5.46, "B2GP-PLYP-D3(BJ)": 5.56, "CCSD(T)": 5.64}, {"member": "Nb(NMe2)4 (X = NMe2, dimethylamido)", "ωB97M-V": 4.98, "PBE0-D3(BJ)": 4.85, "r²SCAN-D4": 4.7, "B2GP-PLYP-D3(BJ)": 4.65}, {"member": "Nb(OH)4 (X = OH, hydroxo)", "ωB97M-V": 5.8, "PBE0-D3(BJ)": 5.76, "r²SCAN-D4": 5.69, "B2GP-PLYP-D3(BJ)": 5.66, "CCSD(T)": 5.75}, {"member": "Nb(OEt)4 (X = OEt, ethoxo)", "ωB97M-V": 4.84, "PBE0-D3(BJ)": 4.74, "r²SCAN-D4": 4.67, "B2GP-PLYP-D3(BJ)": 4.54}, {"member": "Nb(SH)4 (X = SH, sulfanyl)", "ωB97M-V": 7.44, "PBE0-D3(BJ)": 7.34, "r²SCAN-D4": 7.2, "B2GP-PLYP-D3(BJ)": 7.12, "CCSD(T)": 7.27}], "agreement": {"margin": 0.05, "all methods": {"on_each_member's_sign": {"agree": 11, "disagree": 0}, "on_each_pair's_order": {"agree": 51, "disagree": 1, "too_close_to_tell": 3}}, "PBE0-D3(BJ) against ωB97M-V": {"on_each_member's_sign": {"agree": 11, "disagree": 0}, "on_each_pair's_order": {"agree": 53, "disagree": 0, "too_close_to_tell": 2}, "mean_difference": -0.125, "mean_absolute_difference_as_percent_of_the_mean_size": 1.9, "mean_absolute_difference_in_changes_between_members_as_percent_of_their_mean_size": 5.0}, "r²SCAN-D4 against ωB97M-V": {"on_each_member's_sign": {"agree": 11, "disagree": 0}, "on_each_pair's_order": {"agree": 51, "disagree": 1, "too_close_to_tell": 3}, "mean_difference": -0.236, "mean_absolute_difference_as_percent_of_the_mean_size": 3.7, "mean_absolute_difference_in_changes_between_members_as_percent_of_their_mean_size": 10.2}, "B2GP-PLYP-D3(BJ) against ωB97M-V": {"on_each_member's_sign": {"agree": 11, "disagree": 0}, "on_each_pair's_order": {"agree": 52, "disagree": 0, "too_close_to_tell": 3}, "mean_difference": -0.265, "mean_absolute_difference_as_percent_of_the_mean_size": 3.9, "mean_absolute_difference_in_changes_between_members_as_percent_of_their_mean_size": 14.2}, "CCSD(T) against ωB97M-V": {"on_each_member's_sign": {"agree": 9, "disagree": 0}, "on_each_pair's_order": {"agree": 33, "disagree": 0, "too_close_to_tell": 3}, "mean_difference": -0.122, "mean_absolute_difference_as_percent_of_the_mean_size": 1.9, "mean_absolute_difference_in_changes_between_members_as_percent_of_their_mean_size": 14.1}}}, {"quantity": "the adiabatic electron affinity, in eV", "methods_and_checks": ["Single points in PySCF, in a triple-zeta basis with diffuse functions (quadruple zeta for CCSD(T)), on ωB97X-D3(BJ) structures, with a shared spin–orbit shift and, unless the value is vertical, zero-point energy. A member may never have been made. Each ion has the lowest form that any start reached. Other isomers weren't searched for, and may lie lower. The check that follows covers only the members that are marked as within it. On 36 measured adiabatic electron affinities of transition metals' compounds (mostly oxides and carbonyls, with only two halides), ωB97M-V is off by a mean of 0.20 eV (9.8%), which passes the limit of 12% that was set beforehand, as do its trends."], "members": [{"member": "NbH4 (X = H)", "ωB97M-V": 1.74, "PBE0-D3(BJ)": 1.74, "r²SCAN-D4": 1.8, "B2GP-PLYP-D3(BJ)": 1.65, "CCSD(T)": 1.73}, {"member": "NbMe4 (X = Me)", "ωB97M-V": 0.74, "PBE0-D3(BJ)": 0.68, "r²SCAN-D4": 0.66, "B2GP-PLYP-D3(BJ)": 0.66, "CCSD(T)": 0.77}, {"member": "NbF4 (X = F)", "ωB97M-V": 1.66, "PBE0-D3(BJ)": 1.37, "r²SCAN-D4": 1.33, "B2GP-PLYP-D3(BJ)": 1.59, "CCSD(T)": 1.73}, {"member": "NbCl4 (X = Cl)", "ωB97M-V": 2.69, "PBE0-D3(BJ)": 2.55, "r²SCAN-D4": 2.42, "B2GP-PLYP-D3(BJ)": 2.5, "CCSD(T)": 2.58}, {"member": "NbBr4 (X = Br)", "ωB97M-V": 2.92, "PBE0-D3(BJ)": 2.73, "r²SCAN-D4": 2.61, "B2GP-PLYP-D3(BJ)": 2.61, "CCSD(T)": 2.77}, {"member": "NbI4 (X = I)", "ωB97M-V": 3.21, "PBE0-D3(BJ)": 2.96, "r²SCAN-D4": 2.87, "B2GP-PLYP-D3(BJ)": 2.72, "CCSD(T)": 2.95}, {"member": "Nb(NH2)4 (X = NH2, amido)", "note": "In ωB97M-V the anion lies above the neutral and a free electron, so it's at best metastable. The methods disagree on the spin of Nb(NH2)4⁻: the singlet is lower in B2GP-PLYP-D3(BJ), by up to 0.03 eV. The relaxed Nb(NH2)4⁻ is taken as the triplet in every method.", "ωB97M-V": -0.33, "PBE0-D3(BJ)": -0.43, "r²SCAN-D4": -0.37, "B2GP-PLYP-D3(BJ)": -0.42, "CCSD(T)": -0.28}, {"member": "Nb(NMe2)4 (X = NMe2, dimethylamido)", "note": "In ωB97M-V the anion lies above the neutral and a free electron, so it's at best metastable. The triplet of Nb(NMe2)4⁻ lies too close to its singlet to be sure of its spin.", "ωB97M-V": -0.25, "PBE0-D3(BJ)": -0.31, "r²SCAN-D4": -0.22, "B2GP-PLYP-D3(BJ)": -0.37}, {"member": "Nb(OH)4 (X = OH, hydroxo)", "ωB97M-V": 0.47, "PBE0-D3(BJ)": 0.21, "r²SCAN-D4": 0.26, "B2GP-PLYP-D3(BJ)": 0.43, "CCSD(T)": 0.61}, {"member": "Nb(OEt)4 (X = OEt, ethoxo)", "ωB97M-V": 0.65, "PBE0-D3(BJ)": 0.39, "r²SCAN-D4": 0.46, "B2GP-PLYP-D3(BJ)": 0.53}, {"member": "Nb(SH)4 (X = SH, sulfanyl)", "note": "The singlet of Nb(SH)4⁻ lies too close to its triplet to be sure of its spin.", "ωB97M-V": 1.97, "PBE0-D3(BJ)": 1.81, "r²SCAN-D4": 1.72, "B2GP-PLYP-D3(BJ)": 1.69, "CCSD(T)": 1.84}], "agreement": {"margin": 0.05, "all methods": {"on_each_member's_sign": {"agree": 11, "disagree": 0}, "on_each_pair's_order": {"agree": 52, "disagree": 1, "too_close_to_tell": 2}}, "PBE0-D3(BJ) against ωB97M-V": {"on_each_member's_sign": {"agree": 11, "disagree": 0}, "on_each_pair's_order": {"agree": 55, "disagree": 0}, "mean_difference": -0.161, "mean_absolute_difference_as_percent_of_the_mean_size": 10.6, "mean_absolute_difference_in_changes_between_members_as_percent_of_their_mean_size": 7.9}, "r²SCAN-D4 against ωB97M-V": {"on_each_member's_sign": {"agree": 11, "disagree": 0}, "on_each_pair's_order": {"agree": 54, "disagree": 1}, "mean_difference": -0.175, "mean_absolute_difference_as_percent_of_the_mean_size": 12.7, "mean_absolute_difference_in_changes_between_members_as_percent_of_their_mean_size": 11.5}, "B2GP-PLYP-D3(BJ) against ωB97M-V": {"on_each_member's_sign": {"agree": 11, "disagree": 0}, "on_each_pair's_order": {"agree": 53, "disagree": 0, "too_close_to_tell": 2}, "mean_difference": -0.171, "mean_absolute_difference_as_percent_of_the_mean_size": 11.3, "mean_absolute_difference_in_changes_between_members_as_percent_of_their_mean_size": 9.9}, "CCSD(T) against ωB97M-V": {"on_each_member's_sign": {"agree": 9, "disagree": 0}, "on_each_pair's_order": {"agree": 35, "disagree": 0, "too_close_to_tell": 1}, "mean_difference": -0.0411, "mean_absolute_difference_as_percent_of_the_mean_size": 6.0, "mean_absolute_difference_in_changes_between_members_as_percent_of_their_mean_size": 10.7}}}, {"quantity": "the peak of the total cross section for ionisation by electrons, in Å²", "methods_and_checks": ["The binary-encounter-Bethe (BEB) model, on PySCF's Hartree–Fock orbitals with its threshold moved to DFT's ionisation energy, or on G₀W₀'s levels from ωB97X-D3(BJ). Both have core potentials beyond Ne. On 1 measured peak cross section of a transition metal's compound, BEB on Hartree–Fock's levels is off by 0.30 Å² (2.0%), but that is too few to judge."], "members": [{"member": "NbH4 (X = H)", "BEB on Hartree–Fock's levels": 6.97, "BEB on G₀W₀'s levels": 7.63}, {"member": "NbMe4 (X = Me)", "BEB on Hartree–Fock's levels": 17.6, "BEB on G₀W₀'s levels": 20.1}, {"member": "NbF4 (X = F)", "BEB on Hartree–Fock's levels": 7.2, "BEB on G₀W₀'s levels": 8.84}, {"member": "NbCl4 (X = Cl)", "BEB on Hartree–Fock's levels": 15.5, "BEB on G₀W₀'s levels": 18.0}, {"member": "NbBr4 (X = Br)", "BEB on Hartree–Fock's levels": 18.9, "BEB on G₀W₀'s levels": 21.7}, {"member": "NbI4 (X = I)", "BEB on Hartree–Fock's levels": 24.1, "BEB on G₀W₀'s levels": 27.5}, {"member": "Nb(NH2)4 (X = NH2, amido)", "BEB on Hartree–Fock's levels": 15.5, "BEB on G₀W₀'s levels": 18.2}, {"member": "Nb(NMe2)4 (X = NMe2, dimethylamido)", "BEB on Hartree–Fock's levels": 36.1, "BEB on G₀W₀'s levels": 42.5}, {"member": "Nb(OH)4 (X = OH, hydroxo)", "BEB on Hartree–Fock's levels": 11.3, "BEB on G₀W₀'s levels": 13.7}, {"member": "Nb(OEt)4 (X = OEt, ethoxo)", "BEB on Hartree–Fock's levels": 31.0, "BEB on G₀W₀'s levels": 36.7}, {"member": "Nb(SH)4 (X = SH, sulfanyl)", "BEB on Hartree–Fock's levels": 19.8, "BEB on G₀W₀'s levels": 22.7}], "agreement": {"BEB on G₀W₀'s levels against BEB on Hartree–Fock's levels": {"on_each_member's_sign": {"agree": 11, "disagree": 0}, "on_each_pair's_order": {"agree": 54, "disagree": 0, "too_close_to_tell": 1}, "mean_difference": 3.05, "mean_absolute_difference_as_percent_of_the_mean_size": 16.5, "mean_absolute_difference_in_changes_between_members_as_percent_of_their_mean_size": 16.8}}}, {"quantity": "the mean static electronic polarisability, in Å³", "methods_and_checks": ["ωB97M-V without its VV10 term, in PySCF, with all electrons in x2c-TZVPPall and diffuse functions. The polarisability is the electronic part alone, from the dipole in small static fields. The check that follows covers only the members that are marked as within it. On 16 measured polarisabilities (of hydrides, halides, three metallocenes and OsO4), ωB97M-V is off by a mean of 0.31 Å³ (3.6%), which passes the limit of 6% that was set beforehand, as do its trends."], "members": [{"member": "NbH4 (X = H)", "ωB97M-V": 7.69}, {"member": "NbMe4 (X = Me)", "ωB97M-V": 15.4}, {"member": "NbF4 (X = F)", "ωB97M-V": 5.65}, {"member": "NbCl4 (X = Cl)", "ωB97M-V": 14.9}, {"member": "NbBr4 (X = Br)", "ωB97M-V": 19.8}, {"member": "NbI4 (X = I)", "ωB97M-V": 28.7}, {"member": "Nb(NH2)4 (X = NH2, amido)", "ωB97M-V": 12.6}, {"member": "Nb(NMe2)4 (X = NMe2, dimethylamido)", "ωB97M-V": 28.2}, {"member": "Nb(OH)4 (X = OH, hydroxo)", "ωB97M-V": 8.93}, {"member": "Nb(OEt)4 (X = OEt, ethoxo)", "ωB97M-V": 24.2}, {"member": "Nb(SH)4 (X = SH, sulfanyl)", "ωB97M-V": 20.2}]}]}